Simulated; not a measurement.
{"film": "organosilicate glass (SiCOH) with two methyl groups to three Si", "gas": "HF", "bond": "Si–CH₃", "reaction": "Si–CH₃ + HF → Si–F + CH₄", "method": "Plane-wave PAW DFT in VASP 6.6.1, at Γ, in fixed periodic cells with one molecule and no spin. The learned potential PET-MAD, with D3(BJ), proposed paths from each bond's roomiest sides, chose the bonds that DFT repeats, and chose the optimiser's steps. r²SCAN+rVV10 converged every minimum and saddle on its own forces at 400 eV, and relaxed down both sides of each saddle. Vibrations, and the energies that an outcome or a doubt quotes, are also at those settings. The other energies are single points at those structures, at 600 eV and with harder PAW datasets for most non-metals, in r²SCAN+rVV10, r²SCAN, rev-vdW-DF2 and PBE0-D3(BJ), of which the last three may prefer other structures. The top and the products were also tried as a triplet and with opposed spins, in r²SCAN+rVV10.", "cells": "The film is modelled by 5 periodic cells, with no surface, which were chosen from 12 for a low energy and a wide gap. Each was built from chosen groups, with no dangling bond, by Wooten, Winer and Weaire's bond switching on our own rough springs, at a chosen 1.45 g/cm³, so its chemistry is assumed, and a deposited film has more defects. The learned potential PET-MAD-S 1.6 then relaxed each, with or without a brief anneal, and kept whichever of 50 or more local disturbances lowered it, and r²SCAN+rVV10 relaxed it to zero stress. This record uses 3 of them, with their atoms relaxed again in VASP.", "atoms_in_a_cell": {"Si": 27, "C": 18, "O": 45, "H": 54}, "check_against_measurements": "These reactions missed our check against the literature, which is thin, and covers only H₂O and H₂ at Si–O, Ge–O, Si–Si and Si–N. With zero-point energies, r²SCAN+rVV10's lowest energies of reaction were 0.5 to 1.6 eV under four measured enthalpies, in silica, a sodium silicate and amorphous silicon, with one sign right. That mean error of 1.1 eV, or 530% of their size, misses both our first mark of 35% and the looser 0.3 eV that replaced it. Looking afterwards, we found each measured value between our lowest and typical ones, so these quickly made cells' most strained bonds are probably weaker than those that such measurements see. Only two of three measured orders were right, as H₂ came out harder to free from silicon than from its nitride. Two barriers met their mark of 25% on average, which says little: H₂'s release from silicon was 36% too high, and SiO₂'s typical barrier for H₂O matched a value that a model only extrapolates from the growth of cracks.", "known_errors": "In 14 such reactions of small molecules, all four functionals put the top too low against CCSD(T), by 0.16 to 0.23 eV on average (12 to 18%). So their agreement doesn't bound the error, and a rate may be 10³ to 10⁴ times too high at 25 °C, though tunnelling would raise the true one. Their energies of reaction were 0.03 to 0.05 eV off (4 to 8%). At 26 bonds in films, none of them a sulphide or selenide, our second DFT code agreed in r²SCAN+rVV10 to about 0.01 eV (1 to 2%). So did a 2×2×2 mesh, but for In₂O₃ and silicon's Si–Si, where it was 0.05 to 0.08 eV higher (3 to 13%). The search can miss the molecule's lowest pose near a bond, which leaves a barrier too low. The rest is by the learned potential. In a cell twice as wide, tops moved by 0.05 eV on average (3%) and products by 0.08 eV (13%), mostly down. The choice of random bonds leaves a typical value unsure by about 0.2 eV (11% of a top, and 27% of an energy of reaction), and a lowest value depends on these cells' few most strained bonds. In eight cases of silicon's compounds with no metal, a search with twice the effort moved no lowest or median top or energy of reaction by over 0.07 eV (7% of their mean size).", "definitions": "The molecule H–Y splits across one of the film's bonds M–X, to give M–Y and X–H. Here M is Si, X is C, and Y is the molecule's F. Energies over the free gas include the strain of making room in a cell of fixed volume, which a surface would spare, and which can outweigh the bonds' own energies in a dense film or for a large molecule. The molecule reacts alone, inside the film. A second molecule, a surface, a charge or a radical can lower the barrier greatly. Other reactions, as where H goes to an atom that isn't bonded to M, weren't searched, and may be easier or end lower. These products too may lie lower once they have moved further apart. The top is the path's highest saddle, and the barrier counts from the lowest minimum found before it, which is usually the intact molecule near the bond or bound to M. Its way through the film to that minimum isn't included, and may be the slower step. The potential also proposed other forms of the molecule and of the products near the path's two ends, and the ways between those and the path weren't followed. The energy of reaction is that of the products' lowest form found, with the molecule that leaves taken to the gas. Where the film relaxed lower once the gas was taken away, energies count from that. Rates are for one bond, by harmonic transition-state theory, with no tunnelling or back reaction. Only the molecule, M, X and X's own H vibrate, none more softly than 60 cm⁻¹. A prefactor goes with the barrier as given, and so holds the zero-point term. The rate at 1 bar is the rate once there times the chance that a molecule is there, in equilibrium with an ideal gas, and free energies have each gas at 1 bar. The film needn't last at these temperatures.", "search": "The cells have 54 such bonds. The potential searched 24 at random, and 24 more whose tops or products were their cell's lowest in a quicker look at the rest. At the random ones it found a saddle at 24. Those counts aren't DFT's.", "summary_eV": {"the lowest top over the free gas": {"r²SCAN+rVV10": 1.24, "r²SCAN": 1.4, "rev-vdW-DF2": 1.29, "PBE0-D3(BJ)": 1.45}, "the barrier at the bond with the lowest top": {"r²SCAN+rVV10": 1.71, "r²SCAN": 1.73, "rev-vdW-DF2": 1.67, "PBE0-D3(BJ)": 1.81}, "the lowest energy of reaction": {"r²SCAN+rVV10": -1.73, "r²SCAN": -1.86, "rev-vdW-DF2": -1.59, "PBE0-D3(BJ)": -1.57}, "a typical top over the free gas": {"r²SCAN+rVV10": 1.38, "r²SCAN": 1.52, "rev-vdW-DF2": 1.43, "PBE0-D3(BJ)": 1.59, "note": "It's over 3 bonds."}, "a typical barrier": {"r²SCAN+rVV10": 1.85, "r²SCAN": 1.87, "rev-vdW-DF2": 1.83, "PBE0-D3(BJ)": 1.97, "note": "It's over 3 bonds."}, "a typical energy of reaction": {"r²SCAN+rVV10": -1.55, "r²SCAN": -1.67, "rev-vdW-DF2": -1.4, "PBE0-D3(BJ)": -1.4, "note": "It's over 3 bonds."}}, "methods_agree_on": {"the sign of the lowest energy of reaction": true, "the sign of a typical energy of reaction": true, "the order of the bonds' tops": true, "the order of their energies of reaction": true}, "bonds": [{"cell": 1, "atoms_M_and_X": [2, 44], "chosen_for": "a low top", "outcome": "The path has one saddle. The barrier counts from another minimum of the molecule's, which lies 0.08 eV under the path's start.", "over_the_free_gas_and_the_bare_film_eV": {"before the top": {"r²SCAN+rVV10": -0.43, "r²SCAN": -0.29, "rev-vdW-DF2": -0.33, "PBE0-D3(BJ)": -0.29}, "top": {"r²SCAN+rVV10": 1.32, "r²SCAN": 1.46, "rev-vdW-DF2": 1.35, "PBE0-D3(BJ)": 1.52}, "products": {"r²SCAN+rVV10": -1.58, "r²SCAN": -1.7, "rev-vdW-DF2": -1.43, "PBE0-D3(BJ)": -1.42}}, "barrier_eV": {"r²SCAN+rVV10": 1.75, "r²SCAN": 1.75, "rev-vdW-DF2": 1.68, "PBE0-D3(BJ)": 1.82}, "r²SCAN+rVV10": {"zero-point_energies_to_add_eV": {"before the top": 0.08, "top": -0.02, "products": 0.04}, "top's_imaginary_wavenumber_with_the_rest_of_the_film_held_per_cm": 665, "bare_film": {"M's_neighbours_Å": "O 1.62, O 1.63, O 1.63, C 1.83", "X's_neighbours_Å": "H 1.09, H 1.09, H 1.09, Si 1.83", "angles_at_X_from_M_degrees": [109, 110, 113], "distances_Å": {"M–X": 1.83}, "Bader_charges": {"M": 3.16, "X": -0.79}, "gap_at_Γ_eV": {"r²SCAN+rVV10": 6.13, "PBE0-D3(BJ)": 7.91}}, "before the top": {"distances_Å": {"M–X": 1.83, "M–Y": 3.52, "Y–H": 0.95, "X–H": 3.65}, "Bader_charges": {"M": 3.15, "X": -0.73, "Y": -0.81, "H": 0.76}, "Y's_neighbours_Å": "H 0.95", "gap_at_Γ_eV": {"r²SCAN+rVV10": 6.07, "PBE0-D3(BJ)": 7.86}}, "top": {"distances_Å": {"M–X": 2.08, "M–Y": 1.95, "Y–H": 1.26, "X–H": 1.28}, "Bader_charges": {"M": 3.2, "X": -0.73, "Y": -0.8, "H": 0.45}, "gap_at_Γ_eV": {"r²SCAN+rVV10": 6.1, "PBE0-D3(BJ)": 7.87}}, "products": {"distances_Å": {"M–Y": 1.59}, "Bader_charges": {"M": 3.28, "Y": -0.85}, "Y's_neighbours_Å": "Si 1.59", "gap_at_Γ_eV": {"r²SCAN+rVV10": 6.08, "PBE0-D3(BJ)": 7.86}}, "atoms_about_M_at_the_top_Å": "Si(M) 0.00 0.00 0.00; O 1.17 0.25 -1.09; O -0.20 -1.47 0.64; O 0.64 0.81 1.31; H(H) -1.54 0.43 -0.85; F(Y) -1.13 -0.57 -1.48; C(X) -1.59 1.34 0.06; H -1.00 2.25 0.07; H -1.96 1.08 1.05; H -2.48 1.54 -0.57; H -0.59 2.54 -2.61; H -2.01 -2.04 -2.95", "rates": {"25 °C": {"log10_prefactor_per_s": 13.8, "log10_rate_once_there_per_s": -15.8, "log10_rate_at_1_bar_per_s": -16.4, "its_range_over_the_methods": [-19.7, -16.4], "free_energy_of_reaction_eV": -1.54}, "400 °C": {"log10_prefactor_per_s": 12.9, "log10_rate_once_there_per_s": -0.2, "log10_rate_at_1_bar_per_s": -4.2, "its_range_over_the_methods": [-5.8, -4.2], "free_energy_of_reaction_eV": -1.5}, "900 °C": {"log10_prefactor_per_s": 12.6, "log10_rate_once_there_per_s": 5.0, "log10_rate_at_1_bar_per_s": 0.0, "its_range_over_the_methods": [-0.9, 0.0], "free_energy_of_reaction_eV": -1.42}}}}, {"cell": 1, "atoms_M_and_X": [11, 40], "chosen_for": "being typical", "outcome": "The path has one saddle.", "over_the_free_gas_and_the_bare_film_eV": {"before the top": {"r²SCAN+rVV10": -0.5, "r²SCAN": -0.39, "rev-vdW-DF2": -0.45, "PBE0-D3(BJ)": -0.43}, "top": {"r²SCAN+rVV10": 1.35, "r²SCAN": 1.48, "rev-vdW-DF2": 1.38, "PBE0-D3(BJ)": 1.53}, "products": {"r²SCAN+rVV10": -1.54, "r²SCAN": -1.68, "rev-vdW-DF2": -1.4, "PBE0-D3(BJ)": -1.4}}, "barrier_eV": {"r²SCAN+rVV10": 1.85, "r²SCAN": 1.87, "rev-vdW-DF2": 1.83, "PBE0-D3(BJ)": 1.96}, "r²SCAN+rVV10": {"zero-point_energies_to_add_eV": {"before the top": 0.08, "top": -0.02, "products": 0.03}, "top's_imaginary_wavenumber_with_the_rest_of_the_film_held_per_cm": 633, "bare_film": {"M's_neighbours_Å": "O 1.63, O 1.63, O 1.63, C 1.83", "X's_neighbours_Å": "H 1.09, H 1.09, H 1.09, Si 1.83", "angles_at_X_from_M_degrees": [110, 110, 113], "distances_Å": {"M–X": 1.83}, "Bader_charges": {"M": 3.16, "X": -0.77}, "gap_at_Γ_eV": {"r²SCAN+rVV10": 6.13, "PBE0-D3(BJ)": 7.91}}, "before the top": {"distances_Å": {"M–X": 1.83, "M–Y": 3.36, "Y–H": 0.96, "X–H": 2.96}, "Bader_charges": {"M": 3.16, "X": -0.77, "Y": -0.82, "H": 0.77}, "Y's_neighbours_Å": "H 0.96", "gap_at_Γ_eV": {"r²SCAN+rVV10": 6.2, "PBE0-D3(BJ)": 8.0}}, "top": {"distances_Å": {"M–X": 2.06, "M–Y": 1.97, "Y–H": 1.26, "X–H": 1.28}, "Bader_charges": {"M": 3.22, "X": -0.76, "Y": -0.79, "H": 0.43}, "gap_at_Γ_eV": {"r²SCAN+rVV10": 6.07, "PBE0-D3(BJ)": 7.92}}, "products": {"distances_Å": {"M–Y": 1.59}, "Bader_charges": {"M": 3.27, "Y": -0.85}, "Y's_neighbours_Å": "Si 1.59", "gap_at_Γ_eV": {"r²SCAN+rVV10": 6.14, "PBE0-D3(BJ)": 7.91}}, "atoms_about_M_at_the_top_Å": "Si(M) 0.00 0.00 0.00; O -0.66 1.12 -0.95; O 0.43 0.29 1.53; O 1.47 -0.16 -0.75; H(H) -1.28 -1.25 0.14; F(Y) -1.83 -0.26 0.69; C(X) -0.38 -1.99 -0.39; H 0.47 -2.37 0.18; H -0.18 -2.02 -1.46; H -1.19 -2.72 -0.20; H -2.71 -0.92 -2.03; H -1.29 -2.10 2.60", "rates": {"25 °C": {"log10_prefactor_per_s": 13.6, "log10_rate_once_there_per_s": -17.5, "log10_rate_at_1_bar_per_s": -17.6, "its_range_over_the_methods": [-20.0, -17.6], "free_energy_of_reaction_eV": -1.52}, "400 °C": {"log10_prefactor_per_s": 12.7, "log10_rate_once_there_per_s": -1.1, "log10_rate_at_1_bar_per_s": -4.4, "its_range_over_the_methods": [-5.7, -4.4], "free_energy_of_reaction_eV": -1.5}, "900 °C": {"log10_prefactor_per_s": 12.5, "log10_rate_once_there_per_s": 4.5, "log10_rate_at_1_bar_per_s": 0.0, "its_range_over_the_methods": [-0.8, 0.0], "free_energy_of_reaction_eV": -1.43}}}}, {"cell": 1, "atoms_M_and_X": [13, 28], "chosen_for": "low products", "outcome": "The path has one saddle.", "over_the_free_gas_and_the_bare_film_eV": {"before the top": {"r²SCAN+rVV10": -0.29, "r²SCAN": -0.16, "rev-vdW-DF2": -0.2, "PBE0-D3(BJ)": -0.18}, "top": {"r²SCAN+rVV10": 1.37, "r²SCAN": 1.51, "rev-vdW-DF2": 1.41, "PBE0-D3(BJ)": 1.57}, "products": {"r²SCAN+rVV10": -1.73, "r²SCAN": -1.86, "rev-vdW-DF2": -1.59, "PBE0-D3(BJ)": -1.57}}, "barrier_eV": {"r²SCAN+rVV10": 1.66, "r²SCAN": 1.68, "rev-vdW-DF2": 1.61, "PBE0-D3(BJ)": 1.75}, "r²SCAN+rVV10": {"zero-point_energies_to_add_eV": {"before the top": 0.08, "top": -0.02, "products": 0.02}, "top's_imaginary_wavenumber_with_the_rest_of_the_film_held_per_cm": 567, "bare_film": {"M's_neighbours_Å": "O 1.62, O 1.63, O 1.63, C 1.84", "X's_neighbours_Å": "H 1.09, H 1.09, H 1.10, Si 1.84", "angles_at_X_from_M_degrees": [107, 112, 113], "distances_Å": {"M–X": 1.84}, "Bader_charges": {"M": 3.15, "X": -0.76}, "gap_at_Γ_eV": {"r²SCAN+rVV10": 6.13, "PBE0-D3(BJ)": 7.91}}, "before the top": {"distances_Å": {"M–X": 1.83, "M–Y": 3.44, "Y–H": 0.96, "X–H": 2.98}, "Bader_charges": {"M": 3.16, "X": -0.76, "Y": -0.8, "H": 0.76}, "Y's_neighbours_Å": "H 0.96", "gap_at_Γ_eV": {"r²SCAN+rVV10": 6.14, "PBE0-D3(BJ)": 7.93}}, "top": {"distances_Å": {"M–X": 2.08, "M–Y": 2.01, "Y–H": 1.29, "X–H": 1.26}, "Bader_charges": {"M": 3.2, "X": -0.71, "Y": -0.8, "H": 0.42}, "gap_at_Γ_eV": {"r²SCAN+rVV10": 6.04, "PBE0-D3(BJ)": 7.86}}, "products": {"distances_Å": {"M–Y": 1.59}, "Bader_charges": {"M": 3.27, "Y": -0.86}, "Y's_neighbours_Å": "Si 1.59", "gap_at_Γ_eV": {"r²SCAN+rVV10": 6.17, "PBE0-D3(BJ)": 7.96}}, "atoms_about_M_at_the_top_Å": "Si(M) 0.00 0.00 0.00; O 0.43 1.49 0.48; O 0.09 -1.29 0.98; O -1.62 0.18 -0.22; H(H) 1.16 -0.50 -1.28; F(Y) 1.97 -0.26 -0.30; C(X) 0.14 -0.52 -2.01; H -0.26 0.41 -2.39; H -0.59 -1.33 -1.98; H 0.93 -0.82 -2.72; Si 0.99 -2.66 1.00; H 2.41 1.47 -1.77; O 1.23 -3.10 -0.56; H 3.03 1.85 0.82; H 3.21 -1.74 1.26; H -2.52 0.09 -2.96; H 0.63 -2.89 -3.70", "rates": {"25 °C": {"log10_prefactor_per_s": 14.0, "log10_rate_once_there_per_s": -14.0, "log10_rate_at_1_bar_per_s": -17.0, "its_range_over_the_methods": [-20.5, -17.0], "free_energy_of_reaction_eV": -1.73}, "400 °C": {"log10_prefactor_per_s": 13.1, "log10_rate_once_there_per_s": 0.7, "log10_rate_at_1_bar_per_s": -4.5, "its_range_over_the_methods": [-6.0, -4.5], "free_energy_of_reaction_eV": -1.73}, "900 °C": {"log10_prefactor_per_s": 12.8, "log10_rate_once_there_per_s": 5.7, "log10_rate_at_1_bar_per_s": -0.1, "its_range_over_the_methods": [-1.0, -0.1], "free_energy_of_reaction_eV": -1.7}}}}, {"cell": 2, "atoms_M_and_X": [3, 41], "chosen_for": "being typical", "outcome": "The path has one saddle. The barrier counts from another minimum of the molecule's, which lies 0.13 eV under the path's start.", "over_the_free_gas_and_the_bare_film_eV": {"before the top": {"r²SCAN+rVV10": -0.43, "r²SCAN": -0.3, "rev-vdW-DF2": -0.34, "PBE0-D3(BJ)": -0.31}, "top": {"r²SCAN+rVV10": 1.4, "r²SCAN": 1.54, "rev-vdW-DF2": 1.47, "PBE0-D3(BJ)": 1.63}, "products": {"r²SCAN+rVV10": -1.61, "r²SCAN": -1.72, "rev-vdW-DF2": -1.48, "PBE0-D3(BJ)": -1.45}}, "barrier_eV": {"r²SCAN+rVV10": 1.82, "r²SCAN": 1.84, "rev-vdW-DF2": 1.81, "PBE0-D3(BJ)": 1.94}, "r²SCAN+rVV10": {"zero-point_energies_to_add_eV": {"before the top": 0.07, "top": -0.03, "products": 0.04}, "top's_imaginary_wavenumber_with_the_rest_of_the_film_held_per_cm": 721, "bare_film": {"M's_neighbours_Å": "O 1.63, O 1.64, O 1.64, C 1.83", "X's_neighbours_Å": "H 1.09, H 1.09, H 1.10, Si 1.83", "angles_at_X_from_M_degrees": [108, 111, 113], "distances_Å": {"M–X": 1.83}, "Bader_charges": {"M": 3.15, "X": -0.78}, "gap_at_Γ_eV": {"r²SCAN+rVV10": 6.23, "PBE0-D3(BJ)": 7.97}}, "before the top": {"distances_Å": {"M–X": 1.83, "M–Y": 4.08, "Y–H": 0.95, "X–H": 5.17}, "Bader_charges": {"M": 3.15, "X": -0.75, "Y": -0.8, "H": 0.76}, "Y's_neighbours_Å": "H 0.95", "gap_at_Γ_eV": {"r²SCAN+rVV10": 6.28, "PBE0-D3(BJ)": 8.03}}, "top": {"distances_Å": {"M–X": 2.07, "M–Y": 1.93, "Y–H": 1.23, "X–H": 1.3}, "Bader_charges": {"M": 3.21, "X": -0.75, "Y": -0.8, "H": 0.48}, "gap_at_Γ_eV": {"r²SCAN+rVV10": 6.17, "PBE0-D3(BJ)": 7.91}}, "products": {"distances_Å": {"M–Y": 1.58}, "Bader_charges": {"M": 3.27, "Y": -0.85}, "Y's_neighbours_Å": "Si 1.58", "gap_at_Γ_eV": {"r²SCAN+rVV10": 6.22, "PBE0-D3(BJ)": 7.95}}, "atoms_about_M_at_the_top_Å": "Si(M) 0.00 0.00 0.00; O 1.50 -0.58 -0.26; O -0.82 0.72 -1.22; O -0.91 -1.39 0.18; H(H) 0.23 1.27 1.26; F(Y) 0.83 1.71 0.28; C(X) -0.46 0.43 1.97; H 0.00 -0.47 2.41; H -1.54 0.33 1.92; H -0.25 1.26 2.67; H 2.57 0.93 2.12; H 2.30 1.73 -2.03; H -0.23 3.64 -0.59; H -1.37 3.68 0.76; C -0.64 4.27 0.20; O 1.45 3.91 2.21", "rates": {"25 °C": {"log10_prefactor_per_s": 13.6, "log10_rate_once_there_per_s": -17.3, "log10_rate_at_1_bar_per_s": -17.7, "its_range_over_the_methods": [-21.4, -17.7], "free_energy_of_reaction_eV": -1.58}, "400 °C": {"log10_prefactor_per_s": 12.6, "log10_rate_once_there_per_s": -1.1, "log10_rate_at_1_bar_per_s": -4.7, "its_range_over_the_methods": [-6.5, -4.7], "free_energy_of_reaction_eV": -1.55}, "900 °C": {"log10_prefactor_per_s": 12.3, "log10_rate_once_there_per_s": 4.4, "log10_rate_at_1_bar_per_s": -0.3, "its_range_over_the_methods": [-1.3, -0.3], "free_energy_of_reaction_eV": -1.48}}}}, {"cell": 3, "atoms_M_and_X": [7, 40], "chosen_for": "being typical", "outcome": "The path has one saddle.", "over_the_free_gas_and_the_bare_film_eV": {"before the top": {"r²SCAN+rVV10": -0.46, "r²SCAN": -0.35, "rev-vdW-DF2": -0.41, "PBE0-D3(BJ)": -0.39}, "top": {"r²SCAN+rVV10": 1.4, "r²SCAN": 1.54, "rev-vdW-DF2": 1.45, "PBE0-D3(BJ)": 1.62}, "products": {"r²SCAN+rVV10": -1.5, "r²SCAN": -1.6, "rev-vdW-DF2": -1.31, "PBE0-D3(BJ)": -1.34}}, "barrier_eV": {"r²SCAN+rVV10": 1.86, "r²SCAN": 1.89, "rev-vdW-DF2": 1.85, "PBE0-D3(BJ)": 2.0}, "r²SCAN+rVV10": {"zero-point_energies_to_add_eV": {"before the top": 0.08, "top": -0.02, "products": 0.04}, "top's_imaginary_wavenumber_with_the_rest_of_the_film_held_per_cm": 716, "bare_film": {"M's_neighbours_Å": "O 1.62, O 1.63, O 1.64, C 1.84", "X's_neighbours_Å": "H 1.10, H 1.10, H 1.10, Si 1.84", "angles_at_X_from_M_degrees": [110, 111, 111], "distances_Å": {"M–X": 1.84}, "Bader_charges": {"M": 3.15, "X": -0.79}, "gap_at_Γ_eV": {"r²SCAN+rVV10": 6.12, "PBE0-D3(BJ)": 7.88}}, "before the top": {"distances_Å": {"M–X": 1.84, "M–Y": 3.53, "Y–H": 0.96, "X–H": 2.91}, "Bader_charges": {"M": 3.14, "X": -0.81, "Y": -0.8, "H": 0.75}, "Y's_neighbours_Å": "H 0.96", "gap_at_Γ_eV": {"r²SCAN+rVV10": 6.26, "PBE0-D3(BJ)": 8.05}}, "top": {"distances_Å": {"M–X": 2.11, "M–Y": 1.95, "Y–H": 1.23, "X–H": 1.3}, "Bader_charges": {"M": 3.2, "X": -0.73, "Y": -0.79, "H": 0.47}, "gap_at_Γ_eV": {"r²SCAN+rVV10": 5.97, "PBE0-D3(BJ)": 7.74}}, "products": {"distances_Å": {"M–Y": 1.59}, "Bader_charges": {"M": 3.27, "Y": -0.85}, "Y's_neighbours_Å": "Si 1.59", "gap_at_Γ_eV": {"r²SCAN+rVV10": 6.25, "PBE0-D3(BJ)": 8.01}}, "atoms_about_M_at_the_top_Å": "Si(M) 0.00 0.00 0.00; O 0.07 -1.62 -0.04; O -1.13 0.78 -0.87; O -0.62 0.22 1.52; H(H) 1.58 0.63 -0.63; F(Y) 1.14 0.00 -1.58; C(X) 1.66 1.18 0.55; H 1.07 2.04 0.87; H 2.05 0.62 1.41; H 2.53 1.61 0.03; H -0.79 -1.66 -3.08; H 0.85 -2.28 -2.87", "rates": {"25 °C": {"log10_prefactor_per_s": 13.6, "log10_rate_once_there_per_s": -17.9, "log10_rate_at_1_bar_per_s": -18.1, "its_range_over_the_methods": [-21.3, -18.1], "free_energy_of_reaction_eV": -1.45}, "400 °C": {"log10_prefactor_per_s": 12.7, "log10_rate_once_there_per_s": -1.3, "log10_rate_at_1_bar_per_s": -4.9, "its_range_over_the_methods": [-6.5, -4.9], "free_energy_of_reaction_eV": -1.41}, "900 °C": {"log10_prefactor_per_s": 12.4, "log10_rate_once_there_per_s": 4.4, "log10_rate_at_1_bar_per_s": -0.4, "its_range_over_the_methods": [-1.3, -0.4], "free_energy_of_reaction_eV": -1.32}}}}, {"cell": 3, "atoms_M_and_X": [15, 35], "chosen_for": "a low top", "outcome": "The path has one saddle.", "over_the_free_gas_and_the_bare_film_eV": {"before the top": {"r²SCAN+rVV10": -0.47, "r²SCAN": -0.33, "rev-vdW-DF2": -0.38, "PBE0-D3(BJ)": -0.36}, "top": {"r²SCAN+rVV10": 1.24, "r²SCAN": 1.4, "rev-vdW-DF2": 1.29, "PBE0-D3(BJ)": 1.45}, "products": {"r²SCAN+rVV10": -1.56, "r²SCAN": -1.68, "rev-vdW-DF2": -1.4, "PBE0-D3(BJ)": -1.39}}, "barrier_eV": {"r²SCAN+rVV10": 1.71, "r²SCAN": 1.73, "rev-vdW-DF2": 1.67, "PBE0-D3(BJ)": 1.81}, "r²SCAN+rVV10": {"zero-point_energies_to_add_eV": {"before the top": 0.08, "top": -0.03, "products": 0.04}, "top's_imaginary_wavenumber_with_the_rest_of_the_film_held_per_cm": 737, "bare_film": {"M's_neighbours_Å": "O 1.63, O 1.63, O 1.64, C 1.83", "X's_neighbours_Å": "H 1.09, H 1.09, H 1.10, Si 1.83", "angles_at_X_from_M_degrees": [110, 111, 113], "distances_Å": {"M–X": 1.83}, "Bader_charges": {"M": 3.15, "X": -0.8}, "gap_at_Γ_eV": {"r²SCAN+rVV10": 6.12, "PBE0-D3(BJ)": 7.88}}, "before the top": {"distances_Å": {"M–X": 1.83, "M–Y": 3.55, "Y–H": 0.96, "X–H": 3.27}, "Bader_charges": {"M": 3.15, "X": -0.76, "Y": -0.8, "H": 0.75}, "Y's_neighbours_Å": "H 0.96", "gap_at_Γ_eV": {"r²SCAN+rVV10": 6.1, "PBE0-D3(BJ)": 7.87}}, "top": {"distances_Å": {"M–X": 2.07, "M–Y": 1.92, "Y–H": 1.22, "X–H": 1.31}, "Bader_charges": {"M": 3.2, "X": -0.76, "Y": -0.79, "H": 0.5}, "gap_at_Γ_eV": {"r²SCAN+rVV10": 6.12, "PBE0-D3(BJ)": 7.88}}, "products": {"distances_Å": {"M–Y": 1.58}, "Bader_charges": {"M": 3.27, "Y": -0.85}, "Y's_neighbours_Å": "Si 1.58", "gap_at_Γ_eV": {"r²SCAN+rVV10": 6.07, "PBE0-D3(BJ)": 7.83}}, "atoms_about_M_at_the_top_Å": "Si(M) 0.00 0.00 0.00; O 0.06 1.27 1.00; O -1.10 0.12 -1.20; O -0.70 -1.16 0.95; H(H) 1.62 -0.15 -0.82; F(Y) 1.19 0.93 -1.19; C(X) 1.64 -1.25 -0.09; H 1.90 -1.25 0.97; H 1.16 -2.18 -0.40; H 2.61 -1.23 -0.63; Si -2.72 0.00 -1.23; H 0.39 2.51 -2.68; H 3.69 0.84 -0.21; O 1.77 -1.52 -3.19; H 3.40 2.58 -0.13", "rates": {"25 °C": {"log10_prefactor_per_s": 13.8, "log10_rate_once_there_per_s": -15.1, "log10_rate_at_1_bar_per_s": -15.2, "its_range_over_the_methods": [-18.3, -15.2], "free_energy_of_reaction_eV": -1.53}, "400 °C": {"log10_prefactor_per_s": 12.8, "log10_rate_once_there_per_s": 0.0, "log10_rate_at_1_bar_per_s": -3.6, "its_range_over_the_methods": [-5.1, -3.6], "free_energy_of_reaction_eV": -1.51}, "900 °C": {"log10_prefactor_per_s": 12.5, "log10_rate_once_there_per_s": 5.2, "log10_rate_at_1_bar_per_s": 0.4, "its_range_over_the_methods": [-0.5, 0.4], "free_energy_of_reaction_eV": -1.44}}}}], "run_times": ["r²SCAN+rVV10 relaxation of the film alone, in VASP, 3 runs (144 atoms): 359 to 637 s each on 16 vCPUs (AMD EPYC, Intel Xeon).", "a search for the reaction's paths with the learned potential PET-MAD and D3(BJ), 3 runs (146 atoms): 3,347 to 3,885 s each on 8 vCPUs (AMD EPYC).", "r²SCAN+rVV10 search for the saddle and its two sides, in VASP, with the learned potential PET-MAD choosing the steps, 6 runs (146 atoms): 1,796 to 2,854 s each on 16 vCPUs (AMD EPYC, Intel Xeon).", "r²SCAN+rVV10 relaxation of the products, in VASP, with the learned potential PET-MAD choosing the steps, 12 runs (141 atoms): 196 to 687 s each on 16 vCPUs (AMD EPYC, Intel Xeon).", "single points in r²SCAN+rVV10, then rev-vdW-DF2, then r²SCAN, then PBE0-D3(BJ), in VASP, 23 runs (2 to 146 atoms): 166 to 2,020 s each on 16 vCPUs (AMD EPYC, Intel Xeon).", "r²SCAN+rVV10 vibrations of the reacting atoms, by finite differences, in VASP, 24 runs (141 to 146 atoms): 565 to 3,827 s each on 16 vCPUs (AMD EPYC, Intel Xeon).", "r²SCAN+rVV10 single points with no spin, opposed spins and as a triplet, in VASP, 12 runs (141 to 146 atoms): 468 to 1,352 s each on 16 vCPUs (AMD EPYC, Intel Xeon).", "r²SCAN+rVV10 relaxation of the film once the gas is taken out, in VASP, with the learned potential PET-MAD choosing the steps, 6 runs (144 atoms): 216 to 590 s each on 16 vCPUs (AMD EPYC, Intel Xeon).", "r²SCAN+rVV10 relaxation and vibrations of the free gas, in VASP, 2 runs (2 to 5 atoms): 341 to 632 s each on 16 vCPUs (Intel Xeon)."]}